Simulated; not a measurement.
{"formula": "Y3Ag4Si4", "space_group": "Immm", "property": "orbital make-up of the electronic states", "method": {"name": "r²SCAN, with Löwdin's projections of the states", "program": "our DFT code", "known_error": "In our tests on 61 crystals, our DFT code and VASP agreed within 0.05 eV on a centre and 1 point on a share nine times in ten, but another choice of orbitals often changes a share by 10 to 60% of itself, and typically moves a centre by 0.1 eV, or by 0.3 for an early metal's d and 0.7 for a metal's p."}, "notes": ["Our DFT code projects the states on free atoms' orbitals, made orthogonal by Löwdin's method, and our own script averages over energy, so counts and shares are approximate.", "A shell's centre is the mean energy of the middle 80% of its filled states, over all its element's atoms, and its marks are the means around their 10% and 90% points. Its count includes its share of the bonds, so a formally empty shell has one too.", "Energies are from the Fermi level, and states are counted down to −12 eV, or −17 for Y 4d and Si 3p. A shell may have gaps between its marks, so its centre is a mean and needn't be a level. Weight in a distant band can pull a mark far out, and the centre too.", "Densities of states are of both spins, and are converged to about 5%, except beside narrow peaks and in dips. Those at the Fermi level are averaged over about 0.1 eV, so beside a steep edge they take in its tail.", "The rest of the states lies in shells that aren't named, such as most elements' outer s, or in no orbital, as between the atoms. Most metals' empty p shells aren't projected on, so their neighbours' counts and shares take in part of that weight.", "The d shell of Y is wide enough to take in part of the neighbours' states, so its weight in the filled states and at the Fermi level can be too high."], "values": {"filled_shells": {"Y 4d": {"electrons_per_atom": 2.1, "centre_eV": -2.35, "lower_mark_eV": -7.2, "upper_mark_eV": -0.3}, "Ag 4d": {"electrons_per_atom": 9.7, "centre_eV": -5.65, "lower_mark_eV": -6.6, "upper_mark_eV": -4.2}, "Si 3p": {"electrons_per_atom": 3.3, "centre_eV": -2.9, "lower_mark_eV": -6.4, "upper_mark_eV": -0.7}}, "states_at_the_fermi_level_per_eV_per_atom": 0.37, "mean_states_per_eV_per_atom_in_ranges_from_the_fermi_level": {"−1.5 to 0 eV": 0.5, "−0.3 to 0 eV": 0.42, "0 to 0.3 eV": 0.3, "0 to 1.5 eV": 0.29}, "shares_at_the_fermi_level_percent": {"Y 4d": 51, "Si 3p": 29, "Ag 4d": 7, "the rest": 13}, "states_at_the_fermi_level_per_eV_per_atom_of_its_element": {"Y 4d": 0.7, "Ag 4d": 0.069, "Si 3p": 0.3}}, "structure": {"cell": {"a": 4.055, "b": 4.2, "c": 25.613}, "sites": [["Y", "2a", 0, 0, 0], ["Y", "4j", 0.5, 0, 0.3526], ["Ag", "4i", 0, 0, 0.2516], ["Ag", "4j", 0.5, 0, 0.0935], ["Si", "4i", 0, 0, 0.4545], ["Si", "4j", 0.5, 0, 0.1881]], "relaxed_in": "r²SCAN", "starting_structure": "a calculated one from the Alexandria database"}, "ground_state": {"method": "r²SCAN", "program": "our DFT code", "energy_above_hull_meV_per_atom": 45, "magnetic_order": "none"}, "notes_on_the_results": {"notes": ["Within 1.5 eV of the Fermi level the density of states, per eV and atom and averaged over about 0.1 eV, is highest (0.58) at −0.95 eV. Within 1.5 eV of the Fermi level it is lowest (0.17) at the upper end of that range.", "The remaining notes are on the crystal's structure and ground state.", "Another structure of this formula, one built by analogy with a form of Y₃Cu₄Si₄, in space group Immm too but with its atoms arranged differently, lies 40 meV per atom below the crystal."]}, "run_times": {"this_property": ["Our DFT code, r²SCAN single point with density of states (11 atoms, 9×9×9 k-mesh, 16×16×16 k-mesh for the density of states): 88 s on 16 vCPUs (Intel Xeon)."]}}